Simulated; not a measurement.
{"formula": "Cs6AgAu2Br3", "space_group": "C2/m", "property": "orbital make-up of the electronic states", "method": {"name": "r²SCAN+rVV10, with Löwdin's projections of the states", "program": "our DFT code", "known_error": "In our tests on 61 crystals, our DFT code and VASP agreed within 0.05 eV on a centre and 1 point on a share nine times in ten, but another choice of orbitals often changes a share by 10 to 60% of itself, and typically moves a centre by 0.1 eV, or by 0.3 for an early metal's d and 0.7 for a metal's p."}, "notes": ["Our DFT code projects the states on free atoms' orbitals, made orthogonal by Löwdin's method, and our own script averages over energy, so counts and shares are approximate.", "A shell's centre is the mean energy of the middle 80% of its filled states, over all its element's atoms, and its marks are the means around their 10% and 90% points. Its count includes its share of the bonds, so a formally empty shell has one too.", "Energies are from the valence-band top, and states are counted down to −12 eV, or −17 for Cs 5p and Br 4p. A shell may have gaps between its marks, so its centre is a mean and needn't be a level. Weight in a distant band can pull a mark far out, and the centre too.", "The shares of the highest filled and the lowest empty state are means over any states that are degenerate with them. Those within 0.3 eV can differ, since a flatter band nearby can outweigh that state.", "The empty d shell of Cs isn't projected on, so the other atoms' shares take in part of that weight.", "These states are calculated without spin–orbit coupling, which would split Au 5d, Br 4p and Cs 5p.", "The remaining notes are on the crystal's structure and ground state.", "r²SCAN+rVV10 puts Cu's and Ag's filled d levels too high, so such a compound's gap is typically 0.6 to 1.1 eV too narrow, and can close."], "caution": "Some of these results are doubtful; see the notes after them.", "structure": {"cell": {"a": 8.811, "b": 15.262, "c": 8.948, "beta": 109.17}, "sites": [["Cs", "4i", 0.2562, 0, 0.7484], ["Cs", "8j", 0.2453, 0.33, 0.7464], ["Ag", "2a", 0, 0, 0], ["Au", "4g", 0, 0.3326, 0], ["Br", "2d", 0, 0.5, 0.5], ["Br", "4h", 0, 0.1639, 0.5]], "relaxed_in": "r²SCAN+rVV10", "starting_structure": "a calculated one from the Alexandria database"}, "values": {"filled_shells": {"Cs 5p": {"electrons_per_atom": 6.0, "centre_eV": -8.56, "lower_mark_eV": -8.7, "upper_mark_eV": -8.5}, "Ag 4d": {"electrons_per_atom": 10.0, "centre_eV": -2.79, "lower_mark_eV": -2.8, "upper_mark_eV": -2.7}, "Au 5d": {"electrons_per_atom": 10.0, "centre_eV": -2.26, "lower_mark_eV": -2.3, "upper_mark_eV": -2.2}, "Br 4p": {"electrons_per_atom": 5.8, "centre_eV": -2.59, "lower_mark_eV": -2.8, "upper_mark_eV": -2.4}}, "shares_within_0.3_eV_of_the_valence_band_top_percent": {"Br 4p": 2, "the rest": 98}, "shares_within_0.3_eV_of_the_conduction_band_bottom_percent": {"Br 4p": 1, "the rest": 99}, "shares_of_the_highest_filled_state_percent": {"Br 4p": 2, "the rest": 98}, "shares_of_the_lowest_empty_state_percent": {"the rest": 100}}, "ground_state": {"method": "r²SCAN+rVV10", "program": "our DFT code", "energy_above_hull_meV_per_atom": 106, "magnetic_order": "none"}, "notes_on_the_results": {"notes": ["The highest energy at which Cs 5p holds most of the states is −8.42 eV, and the next band begins 5.55 eV above that.", "The rest of the states lies in shells that aren't named, such as most elements' outer s, or in no orbital, as between the atoms. At the valence-band top and conduction-band bottom it is so large that the named shells are a poor description. Most metals' empty p shells aren't projected on, so their neighbours' counts and shares take in part of that weight."]}, "run_times": {"this_property": ["Our DFT code, r²SCAN+rVV10 single point with density of states (12 atoms, 48 k-points, 448-point k-mesh for the density of states): 65 s on 16 vCPUs (Intel Xeon)."]}}